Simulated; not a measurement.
{"formula": "Zr2IBr5", "space_group": "Amm2", "property": "effective masses", "method": {"name": "r²SCAN+rVV10 without spin–orbit coupling or phonons, as the bare bands' conductivity masses, averaged over each edge's carriers at 300 K", "program": "The DFT code and BoltzTraP2 26.3.1"}, "notes": ["A carrier's mass is the harmonic mean over directions.", "The distance to the next band is the least at one k-point, among the states within 0.1 eV of the edge.", "Values are capped at 50 mₑ. A heavier mass is only rough, and the interpolation's noise can make it far too light.", "Coordinates of k are in the reciprocal axes of the conventional cell."], "caution": "Some of these results are doubtful; see the notes after them.", "structure": {"cell": {"a": 6.295, "b": 11.693, "c": 7.031}, "sites": [["Zr", "4c", 0.2396, 0, 0], ["I", "2a", 0, 0, 0.347], ["Br", "2b", 0.5, 0, 0.6894], ["Br", "4d", 0, 0.1626, 0.8383], ["Br", "4e", 0.5, 0.1633, 0.1458]], "relaxed_in": "r²SCAN+rVV10", "starting_structure": "a calculated one from the Open Quantum Materials Database"}, "values": {"electron_mass_mₑ": 1.6, "electron_masses_by_direction_mₑ": {"along c": 0.92, "along b": 1.7, "along a": 4.9}, "electron_density_of_states_mass_mₑ": 2.9, "effective_density_of_conduction_states_at_300_K_per_cm3": 1.2e+20, "conduction_bottom_at": "zone-boundary point k = (0, 0.5, 0.5)", "distance_to_the_next_conduction_band_eV": 0.22, "hole_mass_mₑ": 0.29, "hole_masses_by_direction_mₑ": {"along a": 0.099, "along c": 14, "along b": "over 50"}, "hole_density_of_states_mass_mₑ": 3.1, "effective_density_of_valence_states_at_300_K_per_cm3": 1.4e+20, "valence_top_at": "zone-boundary point k = (0.5, 0.5, 0.5)", "distance_to_the_next_valence_band_eV": 2.87}, "ground_state": {"method": "r²SCAN+rVV10", "program": "dft", "energy_above_hull_meV_per_atom": 3, "magnetic_order": "none"}, "notes_on_the_results": {"notes": ["Holes, whose edge lies at the zone-boundary point k = (0.5, 0.5, 0.5): 0.099 mₑ along a, 14.0 along c and 77 along b, with a harmonic mean of 0.29. Their density-of-states mass, with all bands and valleys, is 3.11 mₑ. At the edge's own wavevector, the next band lies 3.06 eV lower. Among the states within 0.1 eV of the edge, that vertical distance falls to about 2.87 eV.", "The gap of these bands, 0.27 eV, is well under HSE06's with spin–orbit coupling, 0.84, so a light band's mass is probably too light.", "The remaining notes are on the crystal's structure and ground state.", "In r²SCAN+rVV10, a gap as narrow as this crystal's is often half the real one, or less."], "on_the_method": {"known_error": "These bands' gap is far from HSE06's, which our tests don't cover, and a light band's mass can then be off by a factor of two or more."}}, "run_times": {"this_property": ["r²SCAN+rVV10 single point with band energies (8 atoms, 96 k-points, bands at 45 k-points): 26 s on 4 vCPUs (Intel Xeon).", "r²SCAN+rVV10 single point with band energies, 5 runs (8 atoms, 96 k-points): from 8 s (bands at 241 k-points) to 44 s (bands at 320 k-points) on 16 vCPUs, summing to 85 s.", "BoltzTraP2, band interpolation and Boltzmann transport (8 atoms, 4 bands, 748 irreducible k-points): 16 s on 4 vCPUs (Intel Xeon).", "Together these used 25 vCPU-minutes."]}}